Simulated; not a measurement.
{"formula": "Ba2VN3", "space_group": "Cmce", "property": "point defect", "of": {"defect": "La on Ba's site", "site": ["Ba", "8f", 0, 0.1411, 0.5775]}, "method": {"name": "HSE06 supercell at one k-point, with the atoms held where r²SCAN left them after a search in PBEsol, and corrected for its size", "program": "VASP 6.6.1, with our DFT code for the band gap and the permittivities, and pydefect 0.10.1 for the correction"}, "notes": ["Charges from +1 to −1 were calculated, in a supercell of 72 atoms whose images lie 10.6 Å apart. There, at one mean-value k-point, away from Γ, VASP relaxed eleven defect structures with PBEsol, and then, with r²SCAN, the best at each charge that the defect held. A relaxation stops, often at its first step in the second functional, once it is predicted to gain under 4 meV more in the first or 8 meV in the second, and that gain is counted. One that runs out of steps may have up to 50 meV left. The size correction (after Kumagai and Oba) uses a static permittivity of 18 to 26 by axis. Of two sites it is on the one that is lowest at a charge of +1, by 0.60 eV in PBEsol. Its other charges were started only there, and on another site its levels may differ.", "Only the nearest neighbours are listed, so longer bonds may be left out.", "The remaining notes are on the crystal's structure and ground state.", "The gap in r²SCAN is typically 20 to 30% too narrow, by our tests."], "caution": "Some of these results are doubtful; see the notes after them.", "structure": {"cell": {"a": 5.885, "b": 11.576, "c": 12.998}, "sites": [["Ba", "8f", 0, 0.0558, 0.1456], ["Ba", "8f", 0, 0.1411, 0.5775], ["V", "8f", 0, 0.245, 0.3321], ["N", "8e", 0.25, 0.277, 0.25], ["N", "8f", 0, 0.0961, 0.3658], ["N", "8f", 0, 0.1665, 0.9426]], "relaxed_in": "r²SCAN", "starting_structure": "a calculated one from the Materials Project"}, "values": {"host_band_gap_eV": 2.4, "stable_charges": [1, 0], "further_charges_may_be_stable": true, "transition_levels": [{"charges": "+1/0", "above_valence_band_eV": null, "below_conduction_band_eV": null}]}, "ground_state": {"method": "r²SCAN", "program": "our DFT code", "energy_above_hull_meV_per_atom": 0, "magnetic_order": "none"}, "notes_on_the_results": {"notes": ["VASP then ran HSE06 on two of the defect's structures and on the perfect cell, with the atoms held. Those are the states that were stable in r²SCAN or might become so, with any other spin that lay lowest in PBEsol but that neither of the two could hold, and the hybrid hasn't tested any other charge. The valence-band top is the perfect cell's highest level, moved by r²SCAN's step from its k-point to the true top, and the gap of 2.4 eV is HSE06's by our DFT code.", "A carrier is widely spread in the hybrid. In so small a cell its exchange with itself and the size correction then make its level too deep, so that isn't settled.", "As the Fermi level rises through the gap, the defect's charge goes from +1 to 0. (+1/0) isn't settled, and came out 2.22 eV above the valence-band top and 0.18 eV below the conduction-band bottom. No negative state was found to be stable in the gap.", "Counting from the valence-band top, the study from r²SCAN's energies, in the same gap, has (+1/0) shallow, about 0.02 eV from the conduction-band bottom by a hydrogen-like model.", "At a charge of +1, it has 7 N at 2.58 to 2.83 Å and 1 V at 3.28 Å, where Ba had 7 N at 2.80 to 2.97 Å and 1 V at 3.41 Å. At a charge of 0, with one unpaired electron and 67% of the atoms' spin on six V, it has 7 N at 2.57 to 2.82 Å and 1 V at 3.27 Å, where Ba had 7 N at 2.80 to 2.97 Å and 1 V at 3.41 Å.", "At a charge of 0 a carrier has a wide orbital, which in so small a cell gains up to 0.10 eV too much by exchange with itself, so it may be bound that much less.", "Where La has a partly filled d or f shell, its levels are less sure, since its structures and spins come from semilocal functionals, and a hybrid too can misplace such a shell. At a charge of −1 the extra electrons spread widely from each of the search's usual starting structures that settled in PBEsol, whose conduction band lies too low. So four distorted starting structures were relaxed again at a k-point where that band lies 0.25 eV higher. None gave a settled structure with those electrons localised in the gap. A DX centre isn't ruled out.", "HSE06 often makes so wide a gap too narrow, by a few tenths of an eV or, in the widest, by over 2 eV, so levels may lie further from one edge or both than is given, and one just inside the true gap may be missed.", "The remaining notes are on the crystal's structure and ground state.", "Learned potentials relaxed some other structures of this formula and put them higher, and DFT didn't calculate them, so one may still be lower."], "on_the_method": {"known_error": "Twenty donors' levels were 0.13 eV from measured ones on average, but the eight deeper than 0.1 eV were 0.3 off and the worst 1.2."}}, "run_times": {"this_property": ["Our DFT code, r²SCAN single point (24 atoms, 24 k-points): 13 s on 4 vCPUs (AMD EPYC).", "Our DFT code, HSE06 single point with band energies (24 atoms, 24 k-points, bands at 1 k-point): 3.1 min on 16 vCPUs (AMD EPYC).", "Our DFT code, r²SCAN single point with band energies (24 atoms, 75 k-points, bands at 4 k-points): 8 s on 16 vCPUs (AMD EPYC).", "Our DFT code, r²SCAN DFPT Γ-point phonons, permittivity and Born charges with their ground state (24 atoms, 48 k-points, further k-points of its own for the field's response): 1.9 min on 16 vCPUs (AMD EPYC).", "pydefect, finite-size charge corrections, 14 runs: 2 to 3 s each on 4 vCPUs, summing to 31 s.", "Its runs, timed or not, include those on the perfect crystal, and the semilocal search for the defect's structures."]}}